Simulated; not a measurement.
{"formula": "NaF", "space_group": "Fm-3m", "property": "an insulator's gap by self-consistent GW, the same whatever the starting functional", "method": {"name": "QSGW, starting from the crystal as relaxed in r²SCAN", "program": "VASP 6.6.1; our DFT code", "as_run": ["QSGW, by VASP on top of our DFT code's G₀W₀, on the structure that r²SCAN relaxed in our DFT code, without spin–orbit coupling or phonons. Starting from HSE06, the levels and orbitals are iterated in both G and the screening."], "by_quantity": ["band gap, least direct gap: QSGW"], "in_general": "Quasiparticle self-consistent GW iterates the levels and orbitals until they reproduce themselves, so it doesn't depend on the starting functional. Its screening lacks the attraction between electrons and holes and is too weak, so its gaps were 0.55 eV wider than measured ones on average over 154 crystals (Großmann and colleagues, 2025). Spin–orbit coupling and phonons, which both narrow gaps, are left out. Our DFT code calculates the first step and VASP the further cycles. Our own scripts extrapolate the first step in plane waves and k-points, add the cycles' change, corrected for their coarse mesh, and interpolate onto denser bands."}, "notes": ["QSGW, by VASP on top of our DFT code's G₀W₀, on the structure that r²SCAN relaxed in our DFT code, without spin–orbit coupling or phonons. Starting from HSE06, the levels and orbitals are iterated in both G and the screening."], "caution": "Some of these results are doubtful; see the notes after them.", "structure": {"cell": {"a": 4.594}, "sites": [["Na", "4a", 0, 0, 0], ["F", "4b", 0.5, 0.5, 0.5]], "relaxed_in": "r²SCAN", "starting_structure": "a measured one from the Crystallography Open Database"}, "values": {"band_gap_by_QSGW_in_eV": 14.29, "least_direct_gap_by_QSGW_in_eV": 14.29}, "notes_on_the_results": {"notes": ["Band gap by QSGW: 14.29 eV, direct, at Γ. Other k-points, in another valley or along a flat band, lie so near an edge in energy that whether the gap is direct is too close to tell.", "Between the two edge states HSE06 gives a gap of 8.64 eV, one step of GW from it gives 12.37 and QSGW gives 14.29."], "on_the_method": {"caveats": ["The numerical error is about ±0.16 eV, its largest part from the first step's extrapolations."], "uncertainty_of_the_calculation": {"band gap": "0.16 eV"}}}, "run_times": {"this_calculation": ["Our DFT code, G₀W₀@HSE06 quasiparticle energies with their ground state, 2 runs (2 atoms, 63 bands, 100 eV screening cutoff): 10 s (128 k-points) and 47 s (8×8×8 k-mesh) on 4 vCPUs (Intel Xeon).", "Our DFT code, G₀W₀@r²SCAN quasiparticle energies with their ground state, 4 runs (2 atoms, 16 k-points): from 1 s (63 bands, 100 eV screening cutoff) to 40 s (817 bands, 600 eV screening cutoff) on 4 vCPUs (Intel Xeon), summing to 54 s.", "Our DFT code, r²SCAN single point with band energies (2 atoms, 7×7×7 k-mesh, bands at 25 k-points): 1 s on 4 vCPUs (Intel Xeon)."]}}